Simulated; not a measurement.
{"formula": "Ba2MgBi2", "space_group": "Cmc2_1", "property": "point defect", "of": {"defect": "interstitial Bi"}, "method": {"name": "r²SCAN+rVV10 supercell at one k-point, searched from several starting structures in PBEsol, corrected for its size, and set against HSE06's band edges", "program": "VASP 6.6.1, with our DFT code for the band edges and the permittivity, and pydefect 0.10.1 for the correction"}, "notes": ["Charges from +3 to −3 were calculated, in a supercell of 50 atoms whose images lie 12.9 Å apart. There, at one mean-value k-point, away from Γ, VASP relaxed 24 defect structures with PBEsol, and then, with r²SCAN+rVV10, the best at each charge that the defect held. A relaxation stops, often at its first step in the second functional, once it is predicted to gain under 4 meV more in the first or 8 meV in the second, and that gain is counted. One that runs out of steps may have up to 50 meV left. The size correction (after Kumagai and Oba) uses a static permittivity of 16.1 to 16.4 by axis.", "Each charge's spin was chosen at a k-point that splits degenerate levels, and in PBEsol unless another came close there, so a higher one may be the true one. Only its likeliest places were calculated, so a lower one may have been missed. Only the nearest neighbours are listed, so longer bonds may be left out.", "The remaining notes are on the crystal's structure and ground state.", "The ground state's two gaps alone don't show whether spin–orbit coupling has inverted the bands.", "Without spin–orbit coupling, the gap in r²SCAN+rVV10 of a compound of Pb, Bi or Po can be far wider than the real one, as it is in PbTe and Bi₂Te₃.", "With spin–orbit coupling a gap in r²SCAN+rVV10 is usually too narrow, unless the bands are inverted, so it needn't be nearer the real one than the gap without."], "caution": "Some of these results are doubtful; see the notes after them.", "values": {"host_band_gap_eV": 0.95, "stable_charges": [2, 0, -1], "further_charges_may_be_stable": true, "transition_levels": [{"charges": "+2/0", "above_valence_band_eV": 0.27, "below_conduction_band_eV": 0.69}, {"charges": "0/-1", "above_valence_band_eV": 0.54, "below_conduction_band_eV": 0.41}], "formation_energy_with_fermi_level_at_valence_band_top_eV": {"+3": 1.0, "+2": 0.73, "+1": 1.03, "0": 1.27, "-1": 1.81, "-2": 3.31}, "formation_energy_with_fermi_level_in_mid_gap_eV": 1.27, "growth_for_these_energies": {"favours_the_defect": "most", "chemical_potentials_from_elements_at_0_K_eV": {"Bi": -0.38}, "in_equilibrium_with": ["solid BaMg₂Bi₂ from the Materials Project", "solid Ba₁₁Bi₁₀ (structure by analogy)"]}, "opposite_growth": {"chemical_potentials_from_elements_at_0_K_eV": {"Bi": -1.77}, "in_equilibrium_with": ["elemental Mg", "solid Ba₅Bi₃ from the Materials Project"], "adds_to_formation_energy_eV": 1.39}, "unpaired_electrons": {"+2": 1, "0": 1, "-1": 0}, "capture_of_a_carrier": {"charge_before": -1, "captures": "hole", "zero_phonon_line_eV": 0.54, "relaxation_energy_eV": 0.29, "mean_phonon_energy_meV": 9, "huang_rhys_factor": 30.7, "classical_barrier_to_nonradiative_capture_eV": 0.05, "emission_peak_if_radiative_eV": null, "emission_width_at_300_K_eV": null}}, "structure": {"cell": {"a": 4.996, "b": 18.659, "c": 8.538}, "sites": [["Ba", "4a", 0, 0.0325, 0], ["Ba", "4a", 0, 0.205, 0.3254], ["Mg", "4a", 0, 0.4076, 0.148], ["Bi", "4a", 0, 0.1686, 0.7278], ["Bi", "4a", 0, 0.4372, 0.7929]], "relaxed_in": "r²SCAN+rVV10", "starting_structure": "a calculated one from the Open Quantum Materials Database"}, "ground_state": {"method": "r²SCAN+rVV10", "program": "our DFT code", "energy_above_hull_meV_per_atom": 0, "magnetic_order": "none"}, "notes_on_the_results": {"notes": ["Aligned by the mean electrostatic potential, HSE06's valence-band top lies 0.16 eV below r²SCAN+rVV10's, and its conduction-band bottom level with r²SCAN+rVV10's, whose gap is 0.79 eV with the supercell's settings. These values leave out spin–orbit coupling, which narrows the ground state's gap by 0.42 eV. Unless it is said below, a deep level stays put while those edges move, so its depth changes by that edge's shift.", "The level (+2/0) takes more than one electron at once, but there the charge +1 lies 0.03 eV higher, so near that a negative U isn't shown.", "At a charge of −1, it has 2 Bi at 3.13 to 3.39 Å, 1 Mg at 3.17 Å and 4 Ba at 3.22 to 3.77 Å, and one Ba atom has moved 1.0 Å away from it. At a charge of 0, with one unpaired electron and 45% of the atoms' spin on one Bi, it has 3 Bi at 3.21 to 3.50 Å, 3 Ba at 3.31 to 3.48 Å and 1 Mg at 3.71 Å, and one Ba atom has moved 0.7 Å away from it. At a charge of +2, with one unpaired electron and 50% of the atoms' spin on two Bi, it has 2 Bi at 3.03 to 3.09 Å and 3 Ba at 3.49 to 3.69 Å.", "From its element at 0 K, whatever else that would form, it costs 0.38 eV less.", "At a charge of −1 the defect can capture a hole from the valence-band top, which frees 0.54 eV. The atoms then move, by 15.7 amu^½ Å in mass-weighted distance, and give 0.29 eV to phonons, so the emission peaks at 0.25 eV. Of that relaxation, 0.05 eV is the correction for the cell's size, mostly for the ions' polarisation beyond it. The motion and its forces are only those within the cell. By the forces that set off that motion, the phonons' mean energy is 9 meV, and so the Huang–Rhys factor is 31. That makes the band 0.12 eV wide at half its height in the cold, and 0.29 eV at 300 K. The two states' parabolas cross 0.05 eV up, which is the classical barrier to capture without light. Any error in HSE06's gap passes into these energies. Stiff modes rule the phonons' mean energy, so the Huang–Rhys factor is a lower bound. By these energies so much of what the capture frees goes to phonons that it would hardly give light, so its peak and width are only for information. In our tests in GaN, this method's emission peaks were 0.15 to 0.9 eV too low.", "That near the valence-band top, and at so high a charge, (+2/0) may not lie in the gap at all, given the error of the correction for the cell's size.", "With the Fermi level at the valence-band top, the formation energy is 4.96 eV at a charge of −3. By these runs that charge is never stable, and in a larger cell the defect may not keep it.", "Another form of this crystal is 3 meV per atom lower, so this one may be unstable to a distortion that this supercell can't hold."], "on_the_method": {"known_error": "This sort of defect wasn't checked systematically, but donors' levels deeper than 0.1 eV were 0.4 eV from measured ones on average, and anion vacancies' 0.6 eV; formation energies were 0.5 eV off for Schottky and Frenkel pairs, nearly all in halides, and a like calculation of neutral oxygen vacancies was 0.8 eV off."}}, "run_times": {"this_property": ["Our DFT code, r²SCAN single point, 2 runs (10 atoms): 17 s (24 k-points) and 34 s (144 k-points) on 4 vCPUs (AMD EPYC).", "Our DFT code, r²SCAN single point with band energies (10 atoms, 60 k-points, bands at 102 k-points): 25 s on 16 vCPUs (AMD EPYC).", "Our DFT code, r²SCAN single point with band energies (10 atoms, 60 k-points, bands at 11 k-points): 23 s on 4 vCPUs (AMD EPYC).", "Our DFT code, HSE06 single point with band energies (10 atoms, 48 k-points, bands at 2 k-points): 2.0 min on 32 vCPUs (AMD EPYC).", "Our DFT code, r²SCAN single point with band energies (10 atoms, 48 k-points, bands at 4 k-points): 14 s on 4 vCPUs (Intel Xeon).", "Our DFT code, r²SCAN DFPT Γ-point phonons, permittivity and Born charges with their ground state (10 atoms, 60 k-points, 540-point k-mesh for the density and further k-points of its own for the field's response): 3.2 min on 16 vCPUs (AMD EPYC).", "pydefect, finite-size charge corrections, 36 runs: 2 to 3 s each on 4 vCPUs, summing to 88 s.", "Its runs, timed or not, include those on the perfect crystal, and any on an element, but not those behind its hull of competing phases."]}}